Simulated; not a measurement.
{"formula": "Rb2AgEuCl6", "space_group": "Fm-3m", "property": "relaxed structure and formation energy", "method": {"name": "r²SCAN+rVV10", "program": "dft"}, "notes": ["A learned potential took the relaxation's first steps, and DFT finished it. No distortion of lower symmetry was looked for, except any that an order of spins or orbitals brings, so the crystal may be unstable against one.", "The hull is built from a list of measured and predicted phases of these elements, in the same method. Most of those were relaxed by a learned potential and then loosely by DFT, which in a few left the potential's cell as it was.", "In our tests the cohesive energies of 22 transition metals missed by 0.4 eV per atom on average, and a compound carries its elements' errors in proportion.", "Our list of phases has no other structure of this formula, so none was compared.", "The relaxed crystal is itself among the listed phases, one from the Materials Project.", "r²SCAN can make the volume of a compound of divalent Eu 5% too small. It also binds trivalent Eu too weakly, by about 0.6 eV for each Eu atom beyond its usual error, in our test against measurement."], "caution": "Some of these results are doubtful; see the notes after them.", "values": {"formation_energy_eV_per_atom": -2.022, "energy_above_hull_meV_per_atom": 33, "cohesive_energy_eV_per_atom": 3.53, "band_gap_eV": 0.0, "states_at_fermi_level_per_eV_per_atom": 0.36, "unenhanced_sommerfeld_coefficient_mJ_per_K2_per_mol_of_atoms": 0.85, "density_g_per_cm3": 3.57, "volume_Å3_per_atom": 29.9, "magnetic_order": "ferromagnetic", "kind_of_order_is_decided_in_this_method": false, "net_moment_μB_per_formula_unit": 6.0, "dimensions_of_bonding": 3, "is_polar": false, "nearest_neighbours_Å": {"Ag–Cl": 2.63, "Eu–Cl": 2.68, "Rb–Cl": 3.75}, "neighbours": {"Rb": "12 Cl at 3.75 Å [RbCl₁₂ cuboctahedron]", "Ag": "6 Cl at 2.63 Å [AgCl₆ octahedron]", "Eu": "6 Cl at 2.68 Å [EuCl₆ octahedron]", "Cl": "1 Ag at 2.63 Å, 1 Eu at 2.68 Å and 4 Rb at 3.75 Å"}, "lowest_mixture_of_other_formulas": [{"formula": "Rb2EuCl5", "space_group": "Pnma", "share_of_atoms": 0.8, "formation_energy_eV_per_atom": -2.4, "structure_is_from": "the Materials Project"}, {"formula": "AgCl", "space_group": "Fm-3m", "share_of_atoms": 0.2, "formation_energy_eV_per_atom": -0.673, "structure_is_from": "the Materials Project"}], "energy_above_that_mixture_meV_per_atom": 33}, "structure": {"cell": {"a": 10.615}, "sites": [["Rb", "8c", 0.25, 0.25, 0.25], ["Ag", "4a", 0, 0, 0], ["Eu", "4b", 0.5, 0.5, 0.5], ["Cl", "24e", 0.2478, 0, 0]], "relaxed_in": "r²SCAN+rVV10", "before_relaxation": {"source": "a calculated one from the Materials Project", "space_group": "Fm-3m", "cell": {"a": 10.813}, "sites": [["Rb", "8c", 0.25, 0.25, 0.25], ["Ag", "4a", 0, 0, 0], ["Eu", "4b", 0.5, 0.5, 0.5], ["Cl", "24e", 0.2478, 0, 0]]}}, "notes_on_the_results": {"notes": ["The states at the Fermi level are averaged over about 0.1 eV. Its bands overlap so little that this average may be what gives it most of them, so they and the Sommerfeld coefficient are only rough.", "Through its 6 Cl, Ag shares corners with 6 Eu. Through its 6 Cl, Eu shares corners with 6 Ag. That count leaves out Rb.", "The formation energy is relative to bcc Rb, fcc Ag, distorted bcc Eu (antiferromagnetic in r²SCAN+rVV10) and Cl₂ molecules.", "Its Eu has a moment of about 6 μB, which marks it as trivalent, or nearly so. The real trivalent ion has no moment in its ground state, since its orbital moment, which is left out here, cancels its spin. r²SCAN+rVV10 also puts its one empty majority-spin 4f level at or just above the Fermi level, which closes any real gap or makes it far too narrow.", "The magnetic order is undecided, since the lowest states are too close to rank with confidence.", "A distortion to a lower symmetry strains the crystal by up to 0.8% and shifts atoms by up to 0.05 Å, which is averaged out in the structure that is given.", "It has no gap, as the valence and conduction bands overlap, by at least 0.09 eV. r²SCAN puts europium's filled 4f states too high, which often closes a gap, and then makes its magnetic order unreliable. In that functional the crystal's electrons nearly fill whole bands, so the real one may well be a semiconductor.", "r²SCAN+rVV10 can choose the wrong magnetic order in a metal."], "on_the_method": {"known_error": "On compounds with a large volume per atom in our tests, it missed measured formation enthalpies by 0.06 eV per atom and volumes by 1.7% on average. Its competing phases and elements may have used any of our builds. Put on one zero, their energies agreed within 0.13 meV per atom in nine of ten, but about one magnetic run in fifty ended in another state."}}, "run_times": {"relaxation_and_ground_state": ["r²SCAN+rVV10 single point, 7 runs (10 atoms, spin-polarised): from 21 s to 52 s (both of those: 4×4×4 k-mesh, light settings) on 4 vCPUs, summing to 3.6 min.", "r²SCAN+rVV10 single point, 4 runs (spin-polarised): from 11 s (10 atoms, 7×7×7 k-mesh) to 30 s (20 atoms, 64 k-points, light settings) on 16 vCPUs, summing to 88 s.", "r²SCAN+rVV10 relaxation, 2 runs (spin-polarised, 6 steps): 88 s (10 atoms, 5×5×5 k-mesh) and 2.1 min (20 atoms, 64 k-points) on 16 vCPUs (Intel Xeon).", "r²SCAN+rVV10 single point, 3 runs (10 atoms, spin-polarised, light settings): from 11 s (98 k-points) to 24 s (4×4×4 k-mesh) on 4 vCPUs, summing to 46 s.", "r²SCAN+rVV10 single point, 4 runs (20 atoms, spin-polarised): from 6 s (49 k-points, light settings) to 91 s (256 k-points) on 16 vCPUs, summing to 3.0 min.", "r²SCAN+rVV10 relaxation, 2 runs (10 atoms, spin-polarised): 11 s (5×5×5 k-mesh, 6 steps) and 14 s (7×7×7 k-mesh, 2 steps) on 16 vCPUs.", "r²SCAN+rVV10 single point with band energies, 2 runs (10 atoms, 7×7×7 k-mesh, spin-polarised): 18 s (bands at 101 k-points) and 21 s (bands at 40 k-points) on 16 vCPUs (Intel Xeon).", "Together these used 2.7 vCPU-hours."]}}